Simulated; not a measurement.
{"formula": "TaNi4Ir", "space_group": "F-43m", "property": "Mössbauer parameters", "of": {"nucleus": "193Ir"}, "method": {"name": "r²SCAN", "program": "dft", "known_error": "In our tests its isomer shifts missed 7 measured ones by 0.12 mm/s on average, of a range of 2.5, but none was in an alloy."}, "notes": ["The parameters are for atoms at rest. They are calculated with harder PAW data than usual. Velocities are for the γ ray of 73 keV.", "The hyperfine field rests on the calculated magnetic order, leaves out its orbital and dipolar parts, which can be as large, and isn't given as a value. It has hardly been tested at this nucleus, and may be several times off.", "The isomer shift is against Ir metal, from the density at the nucleus by a straight line that is fitted to the measured shifts of 7 sites. So few sites make the known error itself unsure, and five of them are complex ions, which we calculated in salts of our own choice.", "The line was fitted to shifts from −2.26 to +0.26 mm/s, so one outside that range may be further off.", "The values leave out spin–orbit coupling."], "caution": "The crystal's structure or ground state is in some doubt; see the notes after the results.", "values": {"sites": {"Ir": {"isomer_shift_mm_per_s": 0.3, "quadrupole_splitting_mm_per_s": 0, "contact_hyperfine_field_T": null}}}, "structure": {"cell": {"a": 6.597}, "sites": [["Ta", "4a", 0, 0, 0], ["Ni", "16e", 0.624, 0.624, 0.624], ["Ir", "4c", 0.25, 0.25, 0.25]], "relaxed_in": "r²SCAN", "starting_structure": "a calculated one from the Alexandria database"}, "ground_state": {"method": "r²SCAN", "program": "dft", "energy_above_hull_meV_per_atom": 13, "magnetic_order": "ferromagnetic"}, "notes_on_the_results": {"notes": ["At Ir the calculation gives a contact hyperfine field of +2.9 T, counted as positive along the crystal's net spin moment.", "By Löwdin's projections, Ir's d orbitals hold 8.04 electrons. These counts move charge from anions to cations, so they compare only between sites with like neighbours, and to about 0.03 electron.", "The remaining notes are on the crystal's structure and ground state.", "DFT often gives a metal weak moments that the real one lacks, so this one's may not be real."]}, "run_times": {"this_property": ["r²SCAN single point with electric field gradients (6 atoms, 18×18×18 k-mesh, spin-polarised, 800 eV cutoff): 70 s on 16 vCPUs (AMD EPYC).", "r²SCAN single point with electric field gradients (6 atoms, 14×14×14 k-mesh, spin-polarised, 800 eV cutoff): 2.1 min on 4 vCPUs (AMD EPYC).", "r²SCAN single point (6 atoms, 12×12×12 k-mesh, spin-polarised): 47 s on 4 vCPUs (AMD EPYC).", "Together these used 30 vCPU-minutes."]}}